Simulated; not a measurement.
{"formula": "TiTa3B4", "space_group": "Pmm2", "property": "surface energy and work function", "of": {"face": "(0 0 1)", "terminations": ["Ti, with B at 0.73 Å beneath it as cut", "Ta, with B at 0.76 Å, B at 1.79 Å, Ta at 2.55 Å and Ta at 4.38 Å beneath it as cut"]}, "method": {"name": "r²SCAN on a slab", "program": "dft", "known_error": "In our r²SCAN tests, work functions were 0.2 eV too low on average and up to 0.7 (37 faces of 16 crystals), and five elements' mean surface energies within 21% of measurement; compounds' are untested."}, "notes": ["The surface stress is rough: in our test on one face of a metal, it went from 0.8 to 1.9 N/m with the mesh and the thickness.", "The cut breaks 39.2 Ti–Ta (2.88 Å), 9.8 Ta–B (2.51 Å) and 9.8 Ti–B (2.54 Å) bonds per nm², for the two new faces together.", "The slab's two sides differ, so its energy and stress are their means, and any pair of numbers is in the order of the terminations.", "The slab is bare and stoichiometric. A learned potential (PET-OMat) chose its cut and starting positions, from which r²SCAN relaxed it, with its middle held. A reconstruction may have been missed, and no other thickness was tried.", "The values leave out spin–orbit coupling."], "structure": {"cell": {"a": 3.126, "b": 3.265, "c": 8.655}, "sites": [["Ti", "1a", 0, 0, 0], ["Ta", "1b", 0, 0.5, 0.4996], ["Ta", "1c", 0.5, 0, 0.2881], ["Ta", "1d", 0.5, 0.5, 0.7941], ["B", "1a", 0, 0, 0.7068], ["B", "1b", 0, 0.5, 0.2004], ["B", "1c", 0.5, 0, 0.5871], ["B", "1d", 0.5, 0.5, 0.0841]], "relaxed_in": "r²SCAN", "starting_structure": "a calculated one from the Materials Project", "slab": {"atoms": 16, "thickness_A": 17.3, "surface_cell": {"a": 3.13, "b": 3.26, "gamma": 90.0}}}, "values": {"mean_surface_energy_J_per_m2": 3.38, "work_function_eV": [3.55, 4.27], "mean_tensile_surface_stress_averaged_over_directions_N_per_m": 4.5, "outer_atoms_move_out_from_slab_middle_A": [{"Ti": -0.06}, {"Ta": -0.01}]}, "ground_state": {"method": "r²SCAN", "program": "dft", "energy_above_hull_meV_per_atom": 0, "magnetic_order": "none"}, "run_times": {"this_property": ["The learned potential PET-OMat, first guess at the structure, which DFT may not use (8 atoms): 12 s on 4 vCPUs (AMD EPYC).", "The learned potential PET-OMat, screening and relaxations of candidate slabs, 3 runs (at most 112 atoms): from 26 s (1 face) to 3.3 min (13 faces) on 16 vCPUs, summing to 4.3 min.", "r²SCAN relaxation in a fixed cell (16 atoms, 144 k-points, cell with vacuum, 5 steps): 29 s on 4 vCPUs (AMD EPYC 9R45).", "r²SCAN single point, 2 runs: 30 s (16 atoms, 306 k-points, cell with vacuum) and 40 s (8 atoms, 2,448 k-points) on 4 vCPUs.", "r²SCAN relaxation in a fixed cell, 2 runs (32 atoms, 60 k-points, cell with vacuum): 47 s (5 steps) and 72 s (6 steps) on 16 vCPUs (Intel Xeon).", "r²SCAN single point, 3 runs: from 10 s (8 atoms, 2,520 k-points) to 32 s (32 atoms, 119 k-points, cell with vacuum) on 16 vCPUs (AMD EPYC), summing to 72 s.", "r²SCAN single point (8 atoms, 2,499 k-points): 56 s on 4 vCPUs (Intel Xeon 6975P-C).", "Together these used 2.2 vCPU-hours.", "These runs were for 3 cuts of its faces together."]}}